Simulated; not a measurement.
{"material": "amorphous SiO₂/largely crystalline HfO₂ with an oxide layer of 75% Ho and 25% Ce", "family": "dipole layers between amorphous silica and largely crystalline hafnia", "design": {"dopant": "Ho", "codopant": "Ce", "share": 25}, "added_cations_1e14_per_cm2": {"Ce": 1.81, "Ho": 5.44}, "method": "Learned potentials made this structure. NEP89 quenched the two films, and PET-MAD relaxed them, and then, with every mass set to 25 u, melted the middle of the stack at 5000 K, held it at 3200 K for 4.5 ps, cooled it to 1400 K in 9 ps and then to 100 K, and relaxed it. r²SCAN in our DFT code at 500 eV (PAW, Γ point, dipole correction) then relaxed it for up to 12 steps, towards 0.12 eV/Å. Atoms tagged 0 stayed where the potentials put them, and those tagged 2 moved as one body. The undoped stacks' and crystalline oxides' values were calculated beforehand in our DFT code, with the same PAW files. A threshold shift is the vacuum step of a blank, which is the same stack with a layer of HfO₂, less this stack's. The learned potential is poor for open 4f shells, so it melted Y in place of Ho, and only the DFT relaxation tells the two apart. There Ho is trivalent, with its 4f electrons held in the core, so their levels are left out of the gap.", "check_against_measurements": "This method missed its check: for six elements, differences between mean shifts were 0.32 V off, where 0.25 was allowed and predicting no change gives 0.44. That supports a large change's direction, and not its size. The other quantities are unchecked. No measured shift was compared for Ce. No measured shift was compared for Ho.", "limits": "There is no silicon channel, gate metal or fixed charge, and the layer was put at the interface by hand. The potentials have no explicit long-range electrostatics. PET-MAD's energies favour large dipoles more than r²SCAN's do, so it probably exaggerates differences between layers. The slab's free faces can set its gap. The melt's height is fixed by an assumed volume for each oxide, which the added thickness mostly repeats.", "note": "This is one small glass. Its step scatters from glass to glass by 0.6 to 1.2 V, depending on the layer, so only the mean of many is a prediction. A state's shares are as our DFT code divides it among the atoms, and another division would give other shares.", "caution": "Some of these results are doubtful; see the notes after them.", "zero_of_the_shifts": "The blank only adds HfO₂ to HfO₂, which should shift nothing, yet its vacuum step lies 0.26 ± 0.05 V from that of the stack with no layer, for an unknown cause. So the zero of these shifts is unsure by about that much, and those from the blank were mostly more negative than the measured ones.", "threshold_shift_of_all_cells_V": {"mean": -0.411, "standard_error": 0.067, "cells": 126, "mean_from_the_stack_with_no_layer": -0.133}, "r2SCAN": {"vacuum_step_hafnia_less_silica_eV": -1.059, "slab_gap_eV": 1.93, "highest_filled_state_shares": {"O": 0.89, "Si": 0.02, "Hf": 0.01, "Ho": 0.01, "Ce": 0.08}, "lowest_empty_state_shares": {"O": 0.04, "Si": 0.0, "Hf": 0.0, "Ho": 0.0, "Ce": 0.96}, "threshold_shift_V": -0.56, "largest_force_left_eV_per_angstrom": 0.119, "dopants": {"Ce": {"effective_coordination_number": 3.63, "oxygen_bond_angstrom": 2.15, "share_of_its_oxygens_on_Si": 0.33, "share_of_its_oxygens_on_Hf": 0.44}, "Ho": {"effective_coordination_number": 5.29, "oxygen_bond_angstrom": 2.242, "share_of_its_oxygens_on_Si": 0.54, "share_of_its_oxygens_on_Hf": 0.5}}, "Si_O_Si_bridges": 39, "oxygens_on_one_Si": 18, "O_O_bonds": 0}, "structure_from_the_learned_potentials": {"cell_angstrom": [10.5, 10.5, 30.0], "elements": "O O O O O O Si Si O Si Si O Si Si O O O Si O O O O O Si O Si O O O O O O Si O O Si Si Si O Si O O O O Si O O O Si O O Si Si Si O Si O O O Si O Si O O O Si O O O Si O O O Hf O Hf O O Hf O O O O O Hf Hf O O O O O O Hf O Hf O O O O Hf O O O O O O Hf Hf Hf Hf O O Hf O O O Hf Hf O O O Hf O O O Hf Hf Hf O Hf O O O Hf Hf O O Hf O O O O O Hf O O Ho Ho O O O O Ce O O Ho Ho Ho Ho O O O O O Ce", "tags": "010010110101110000001111100001100101110110010101000011100010001111111111211221122212122212112112111122211112121122222122212122222121121112112111111111111111111111111", "positions_angstrom": [[6.141, 8.973, 7.655], [2.082, 7.83, 12.393], [9.391, 1.949, 9.415], [10.166, 5.298, 6.609], [6.936, 8.369, 14.17], [6.963, 2.756, 8.767], [8.327, 3.207, 9.562], [9.718, 0.252, 12.843], [1.742, 6.793, 5.837], [4.301, 10.388, 10.746], [8.683, 5.002, 7.215], [4.408, 1.499, 10.506], [9.012, 3.233, 12.528], [3.161, 9.866, 15.606], [5.403, 3.307, 6.81], [3.148, 7.397, 8.014], [1.824, 9.548, 8.338], [3.17, 6.574, 6.609], [3.683, 3.306, 8.787], [4.172, 9.455, 9.404], [5.526, 9.816, 11.574], [3.416, 8.624, 16.644], [0.169, 5.012, 17.187], [3.742, 2.959, 10.353], [1.155, 7.684, 10.082], [0.199, 6.823, 6.359], [8.494, 9.266, 6.931], [4.538, 7.1, 5.88], [6.724, 8.22, 5.36], [4.612, 0.13, 15.743], [3.731, 6.691, 10.501], [7.877, 6.436, 6.994], [0.592, 8.653, 8.925], [8.841, 0.064, 11.456], [10.077, 9.801, 9.408], [9.036, 0.412, 9.879], [8.566, 8.454, 14.091], [2.174, 9.445, 12.714], [7.638, 0.006, 9.169], [5.087, 5.347, 17.088], [1.789, 6.392, 15.011], [3.407, 5.007, 6.861], [8.854, 4.558, 8.788], [8.917, 10.059, 14.065], [5.357, 8.448, 6.298], [6.17, 4.118, 16.871], [4.016, 9.436, 6.64], [10.352, 4.073, 12.024], [8.147, 7.855, 6.149], [7.968, 3.675, 6.53], [6.979, 1.038, 6.822], [7.304, 10.127, 7.643], [1.504, 3.967, 11.996], [5.016, 5.651, 10.302], [7.316, 9.728, 17.168], [4.506, 4.257, 7.776], [0.11, 7.644, 7.761], [5.345, 5.358, 8.69], [3.51, 4.896, 17.053], [3.329, 9.028, 8.088], [9.567, 7.525, 5.381], [6.842, 2.643, 7.157], [8.091, 3.286, 11.157], [8.899, 7.835, 12.586], [2.871, 10.202, 11.5], [8.271, 0.573, 17.362], [4.593, 4.211, 10.985], [2.142, 3.803, 13.431], [6.242, 6.385, 10.989], [2.24, 6.944, 11.017], [9.769, 1.839, 12.961], [2.208, 2.982, 10.923], [10.382, 3.701, 24.639], [3.518, 9.437, 19.304], [8.866, 3.133, 18.798], [10.381, 10.391, 23.113], [5.131, 9.273, 22.826], [4.988, 2.986, 18.919], [5.219, 6.818, 20.512], [5.13, 6.551, 22.627], [5.132, 4.021, 22.817], [6.879, 3.702, 24.636], [5.115, 5.61, 18.785], [8.631, 9.276, 22.82], [5.126, 1.629, 20.53], [6.881, 5.14, 23.107], [10.383, 6.507, 24.578], [10.379, 1.258, 24.59], [10.271, 4.828, 14.621], [1.63, 9.271, 22.822], [6.901, 2.693, 20.742], [3.482, 5.394, 20.921], [1.63, 7.799, 24.21], [1.565, 3.002, 18.811], [3.306, 4.186, 19.241], [8.632, 4.026, 22.824], [6.68, 0.137, 21.025], [1.765, 5.638, 19.056], [0.039, 8.026, 20.692], [6.826, 9.493, 19.377], [5.139, 1.3, 22.629], [8.631, 6.554, 22.624], [3.378, 8.947, 24.64], [3.014, 2.33, 16.566], [3.527, 7.988, 20.787], [1.87, 8.283, 18.997], [1.287, 1.46, 17.139], [1.631, 2.552, 24.215], [8.709, 7.007, 20.559], [5.13, 7.8, 24.213], [10.313, 0.279, 20.772], [10.433, 8.239, 17.424], [10.383, 5.138, 23.107], [3.382, 6.504, 24.582], [1.635, 6.548, 22.624], [10.379, 8.948, 24.637], [3.381, 10.385, 23.112], [0.051, 9.366, 19.069], [6.88, 6.508, 24.581], [6.881, 8.949, 24.639], [8.632, 1.306, 22.629], [1.565, 1.648, 20.53], [1.633, 4.019, 22.82], [7.872, 0.787, 18.952], [3.382, 3.699, 24.637], [3.382, 5.137, 23.107], [8.63, 7.804, 24.209], [5.132, 2.554, 24.211], [3.384, 1.257, 24.582], [8.708, 1.795, 20.528], [1.627, 1.299, 22.632], [6.801, 5.466, 20.985], [8.646, 8.686, 19.295], [6.881, 10.391, 23.114], [10.376, 4.452, 19.14], [10.445, 5.521, 20.959], [6.851, 7.967, 20.796], [8.631, 2.553, 24.216], [3.424, 0.159, 20.942], [10.439, 2.848, 20.758], [6.885, 1.259, 24.589], [1.773, 0.316, 18.906], [5.03, 0.397, 18.822], [1.732, 6.904, 20.607], [7.651, 1.754, 16.464], [1.651, 5.536, 11.497], [8.813, 3.676, 15.848], [6.982, 4.238, 19.174], [5.54, 6.585, 16.247], [3.301, 2.718, 20.724], [9.506, 7.554, 15.02], [0.193, 2.59, 16.004], [0.137, 6.376, 13.533], [3.079, 9.447, 14.035], [8.152, 3.697, 13.771], [6.813, 8.202, 11.851], [1.82, 4.091, 15.511], [5.759, 8.642, 16.074], [5.161, 1.927, 16.945], [8.688, 5.742, 19.042], [0.685, 10.063, 12.818], [1.739, 10.494, 15.932], [9.887, 0.381, 17.561], [5.21, 8.321, 18.859], [1.403, 6.998, 16.995]]}, "structure_after_r2SCAN": {"cell_angstrom": [10.5, 10.5, 30.0], "elements": "O O O O O O Si Si O Si Si O Si Si O O O Si O O O O O Si O Si O O O O O O Si O O Si Si Si O Si O O O O Si O O O Si O O Si Si Si O Si O O O Si O Si O O O Si O O O Si O O O Hf O Hf O O Hf O O O O O Hf Hf O O O O O O Hf O Hf O O O O Hf O O O O O O Hf Hf Hf Hf O O Hf O O O Hf Hf O O O Hf O O O Hf Hf Hf O Hf O O O Hf Hf O O Hf O O O O O Hf O O Ho Ho O O O O Ce O O Ho Ho Ho Ho O O O O O Ce", "tags": "010010110101110000001111100001100101110110010101000011100010001111111111211221122212122212112112111122211112121122222122212122222121121112112111111111111111111111111", "positions_angstrom": [[6.141, 8.973, 7.655], [2.264, 7.965, 12.394], [9.391, 1.949, 9.415], [10.166, 5.298, 6.609], [6.829, 8.606, 14.545], [6.963, 2.756, 8.767], [8.332, 3.205, 9.561], [9.644, 0.322, 12.798], [1.742, 6.793, 5.837], [4.213, 10.412, 10.744], [8.683, 5.002, 7.215], [4.387, 1.52, 10.52], [9.047, 3.265, 12.519], [2.868, 10.148, 15.626], [5.403, 3.307, 6.81], [3.148, 7.397, 8.014], [1.824, 9.548, 8.338], [3.17, 6.574, 6.609], [3.683, 3.306, 8.787], [4.172, 9.455, 9.404], [5.321, 9.758, 11.688], [3.078, 8.791, 16.481], [-0.231, 5.424, 17.148], [3.735, 2.996, 10.374], [1.145, 7.716, 10.129], [0.199, 6.823, 6.359], [8.494, 9.266, 6.931], [4.538, 7.1, 5.88], [6.724, 8.22, 5.36], [4.281, 0.43, 15.926], [3.726, 6.676, 10.472], [7.877, 6.436, 6.994], [0.592, 8.653, 8.925], [8.773, 0.13, 11.438], [10.077, 9.801, 9.408], [9.026, 0.41, 9.87], [8.434, 8.73, 14.282], [2.084, 9.586, 12.65], [7.638, 0.006, 9.169], [4.729, 5.722, 17.099], [1.518, 6.673, 14.993], [3.407, 5.007, 6.861], [8.854, 4.558, 8.788], [8.783, 10.315, 14.063], [5.357, 8.448, 6.298], [5.816, 4.49, 16.947], [4.016, 9.436, 6.64], [10.335, 4.2, 12.055], [8.147, 7.855, 6.149], [7.968, 3.675, 6.53], [6.979, 1.038, 6.822], [7.304, 10.127, 7.643], [1.486, 4.092, 12.108], [5.035, 5.662, 10.303], [6.98, 10.161, 17.296], [4.506, 4.257, 7.776], [0.11, 7.644, 7.761], [5.345, 5.358, 8.69], [3.167, 5.239, 17.086], [3.329, 9.028, 8.088], [9.567, 7.525, 5.381], [6.842, 2.643, 7.157], [8.116, 3.328, 11.153], [8.575, 7.969, 12.798], [2.708, 10.337, 11.39], [7.931, 1.008, 17.436], [4.637, 4.218, 10.98], [2.007, 3.967, 13.592], [6.204, 6.407, 11.078], [2.281, 7.017, 11.049], [9.916, 1.895, 12.821], [2.241, 3.115, 11.044], [10.005, 4.285, 24.684], [3.136, 9.953, 19.412], [8.49, 3.641, 18.818], [10.003, 10.976, 23.158], [4.753, 9.857, 22.871], [4.605, 3.484, 18.969], [4.842, 7.318, 20.529], [4.752, 7.135, 22.672], [4.754, 4.606, 22.862], [6.501, 4.286, 24.681], [4.756, 6.101, 18.776], [8.253, 9.861, 22.866], [4.753, 2.186, 20.585], [6.503, 5.724, 23.152], [10.006, 7.092, 24.624], [10.001, 1.842, 24.635], [9.954, 5.207, 14.561], [1.252, 9.856, 22.867], [6.537, 3.25, 20.768], [3.1, 5.944, 20.933], [1.252, 8.383, 24.256], [1.204, 3.476, 18.805], [2.915, 4.691, 19.257], [8.254, 4.611, 22.87], [6.304, 0.708, 21.079], [1.365, 6.134, 19.039], [-0.3, 8.545, 20.77], [6.44, 10.025, 19.464], [4.761, 1.885, 22.674], [8.253, 7.138, 22.669], [3.0, 9.532, 24.686], [2.708, 2.674, 16.596], [3.158, 8.523, 20.84], [1.519, 8.79, 18.978], [1.005, 1.815, 17.161], [1.253, 3.137, 24.26], [8.326, 7.533, 20.609], [4.752, 8.385, 24.258], [9.944, 0.835, 20.825], [9.87, 8.58, 17.667], [10.005, 5.722, 23.152], [3.004, 7.089, 24.628], [1.258, 7.133, 22.67], [10.001, 9.533, 24.683], [3.003, 10.97, 23.158], [-0.297, 9.864, 19.18], [6.502, 7.092, 24.627], [6.503, 9.534, 24.684], [8.254, 1.89, 22.675], [1.188, 2.202, 20.574], [1.255, 4.604, 22.866], [7.506, 1.31, 19.001], [3.004, 4.283, 24.683], [3.004, 5.722, 23.153], [8.252, 8.388, 24.254], [4.755, 3.138, 24.257], [3.006, 1.841, 24.627], [8.337, 2.338, 20.564], [1.249, 1.883, 22.677], [6.425, 6.006, 21.002], [8.276, 9.272, 19.497], [6.503, 10.976, 23.159], [9.994, 4.966, 19.151], [10.078, 6.06, 20.984], [6.433, 8.498, 20.851], [8.254, 3.138, 24.261], [3.05, 0.716, 21.006], [10.071, 3.408, 20.78], [6.508, 1.843, 24.635], [1.417, 0.812, 18.995], [4.664, 0.91, 18.9], [1.365, 7.401, 20.604], [7.339, 2.158, 16.49], [1.655, 5.664, 11.625], [8.583, 3.973, 15.848], [6.619, 4.744, 19.191], [5.206, 6.903, 16.188], [2.911, 3.276, 20.781], [9.616, 7.995, 15.097], [-0.064, 2.954, 16.011], [0.022, 6.662, 13.438], [2.851, 9.899, 14.012], [8.151, 3.601, 13.776], [6.456, 8.113, 12.264], [1.53, 4.464, 15.601], [5.412, 8.968, 16.324], [4.832, 2.323, 17.034], [8.316, 6.264, 19.084], [0.5, 9.912, 12.741], [1.439, 10.735, 16.062], [9.547, 0.814, 17.632], [4.834, 8.828, 18.845], [0.824, 7.516, 16.879]]}, "notes_on_the_results": {"known_limit": "Where our DFT code holds a lanthanide's 4f shell in the core, it uses pslibrary's PAW files with an added f projector. That projector was set by agreement with VASP, so a repeat in VASP isn't wholly independent. "}, "run_times": ["melt and quench of 2 cells with the learned potential PET-MAD, 64 runs (165 atoms): 2,097 to 5,542 s each on 4 vCPUs (AMD EPYC, Intel Xeon).", "r²SCAN relaxation in our DFT code, 128 runs (165 atoms): 341 to 6,477 s each on 16 vCPUs (AMD EPYC, Intel Xeon).", "HSE06 single point in our DFT code, 4 runs (165 atoms): 601 to 777 s each on 16 vCPUs (AMD EPYC)."]}